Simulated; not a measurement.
{"formula": "Ce2AgO2S2", "space_group": "P-3m1", "property": "orbital make-up of the electronic states", "method": {"name": "r²SCAN, with Löwdin's projections of the states", "program": "our DFT code", "known_error": "In our tests on 61 crystals, our DFT code and VASP agreed within 0.05 eV on a centre and 1 point on a share nine times in ten, but another choice of orbitals often changes a share by 10 to 60% of itself, and typically moves a centre by 0.1 eV, or by 0.3 for an early metal's d and 0.7 for a metal's p."}, "notes": ["Our DFT code projects the states on free atoms' orbitals, made orthogonal by Löwdin's method, and our own script averages over energy, so counts and shares are approximate.", "A shell's centre is the mean energy of the middle 80% of its filled states, over all its element's atoms, and its marks are the means around their 10% and 90% points. Its count includes its share of the bonds, so a formally empty shell has one too.", "What a shell has below the lowest energy that is counted, as in the 2s bands of N, O and F, is left out, so its count can be short.", "Energies are from the Fermi level, and states are counted down to −12 eV. A shell may have gaps between its marks, so its centre is a mean and needn't be a level. Weight in a distant band can pull a mark far out, and the centre too.", "Densities of states are of both spins, and are converged to about 5%, except beside narrow peaks and in dips. Those at the Fermi level are averaged over about 0.1 eV, so beside a steep edge they take in its tail.", "Most metals' empty p shells aren't projected on, so their neighbours' counts and shares take in part of that weight.", "The d shell of Ce is wide enough to take in part of the neighbours' states, so its weight in the filled states and at the Fermi level can be too high.", "These states are calculated without spin–orbit coupling, which would split Ce 4f.", "The remaining notes are on the crystal's structure and ground state.", "r²SCAN leaves the 4f electron of trivalent Ce at the Fermi level, which can make an insulator a metal. A partly filled 4f shell has several states in r²SCAN, and a calculation can end in one that is up to 0.1 eV per atom above the lowest.", "r²SCAN can give a metal moments that are too large, or that the real one lacks, and can choose the wrong order."], "caution": "The crystal's structure or ground state is in some doubt; see the notes after the results.", "values": {"filled_shells": {"Ag 4d": {"electrons_per_atom": 9.7, "centre_eV": -3.86, "lower_mark_eV": -5.0, "upper_mark_eV": -2.3}, "Ce 5d": {"electrons_per_atom": 1.4, "centre_eV": -4.05, "lower_mark_eV": -5.2, "upper_mark_eV": -1.9}, "Ce 4f": {"electrons_per_atom": 1.0, "centre_eV": -1.35, "lower_mark_eV": -4.1, "upper_mark_eV": -0.1}, "O 2p": {"electrons_per_atom": 4.7, "centre_eV": -4.2, "lower_mark_eV": -5.0, "upper_mark_eV": -2.9}, "S 3p": {"electrons_per_atom": 4.7, "centre_eV": -2.61, "lower_mark_eV": -4.9, "upper_mark_eV": -1.6}}, "states_at_the_fermi_level_per_eV_per_atom": 0.68, "mean_states_per_eV_per_atom_in_ranges_from_the_fermi_level": {"−1.5 to 0 eV": 0.14, "−0.3 to 0 eV": 0.47, "0 to 0.3 eV": 0.49, "0 to 1.5 eV": 2.38}, "shares_at_the_fermi_level_percent": {"Ce 4f": 97, "O 2p": 1, "Ce 5d": 1, "S 3p": 1}, "states_at_the_fermi_level_per_eV_per_atom_of_its_element": {"Ag 4d": 0.002, "Ce 5d": 0.023, "Ce 4f": 2.3, "O 2p": 0.027, "S 3p": 0.021}}, "structure": {"cell": {"a": 3.987, "c": 10.946}, "sites": [["Ag", "1a", 0, 0, 0], ["Ce", "2d", "1/3", "2/3", 0.362], ["O", "2d", "1/3", "2/3", 0.5742], ["S", "2c", 0, 0, 0.2135]], "relaxed_in": "r²SCAN", "starting_structure": "a calculated one from the Alexandria database"}, "ground_state": {"method": "r²SCAN", "program": "our DFT code", "energy_above_hull_meV_per_atom": 78, "magnetic_order": "ferromagnetic", "kind_of_order_is_decided_in_this_method": false}, "notes_on_the_results": {"notes": ["Within 1.5 eV of the Fermi level the density of states, per eV and atom and averaged over about 0.1 eV, is highest (5.49) at +1.15 eV. It stays above half of that from +0.83 to +1.43 eV. Unaveraged, it is under 0.002, as in a gap or a very light band, from about −1.32 to −0.33 eV.", "The remaining notes are on the crystal's structure and ground state.", "The magnetic order is undecided, since the lowest states are too close to rank with confidence."]}, "run_times": {"this_property": ["Our DFT code, r²SCAN single point with density of states (7 atoms, 400 k-points, 2,166-point k-mesh for the density of states, spin-polarised): 30 s on 16 vCPUs (Intel Xeon)."]}}